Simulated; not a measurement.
{"formula": "Cu2BeSnS4", "space_group": "I-42m", "property": "Pockels effect", "method": {"name": "r²SCAN perturbation theory for χ⁽²⁾, the Raman tensors, the Born charges and the vibrations at Γ, in a clamped cell at 0 K and at low optical frequency", "program": "The DFT code, with our own scripts for combining those by Veithen, Gonze and Ghosez's formula", "known_error": "The error of these figures isn't known, since our tests against measurement counted no such run."}, "notes": ["Copper's filled 3d levels lie too high in r²SCAN, which often makes the gap far too narrow, so the electrons' response may be several times too large.", "The values leave out spin–orbit coupling.", "The remaining notes are on the crystal's structure and ground state.", "r²SCAN puts Cu's and Ag's filled d levels too high, so such a compound's gap is typically 0.6 to 1.1 eV too narrow, and can close."], "caution": "Some of these results are doubtful; see the notes after them.", "values": {"largest_r_pm_per_V": null, "largest_n3r_pm_per_V": null, "largest_n3r_over_the_permittivity_along_the_field_pm_per_V": null}, "structure": {"cell": {"a": 5.23, "c": 10.712}, "sites": [["Cu", "4d", 0, 0.5, 0.25], ["Be", "2a", 0, 0, 0], ["Sn", "2b", 0, 0, 0.5], ["S", "8i", 0.2243, 0.2243, 0.1255]], "relaxed_in": "r²SCAN", "starting_structure": "a calculated one, made by putting other elements into a structure from the Materials Project or the Crystallography Open Database and relaxing it with the learned potential PET-OMat"}, "ground_state": {"method": "r²SCAN", "program": "dft", "energy_above_hull_meV_per_atom": 26, "magnetic_order": "none"}, "notes_on_the_results": {"notes": ["This run failed a check, so its figures are only in these notes, as calculated, and aren't given as values. In r²SCAN the least direct gap is only 0.34 eV, under our limit of 0.7 eV, below which a response of third order depends strongly on the gap, and may not be converged.", "The electrons' response keeps r²SCAN's own gap, which is about 0.3 eV on its k-mesh, though a mesh can miss the band edges. The cell is clamped, as above its acoustic resonances, so the part that a piezoelectric strain adds is left out.", "r in pm/V, with its electrons' and its ions' parts in brackets, and x, y and z along a, b and c: r₄₁ = +0.68 (+1.33, −0.66), r₆₃ = +0.53 (+1.31, −0.78), and symmetry gives the rest.", "The largest coefficient for any polarisation of the light and direction of the field is 0.73 pm/V, for light polarised at θ = 50° from z and φ = 45° from x, and a field at θ = 65° from z and φ = 45° from x. The clamped permittivity along that field is 11.6.", "Of that coefficient, taken as positive, the electrons give +1.52 pm/V and the ions −0.78. The ions' largest parts come from the vibrations at 219 cm⁻¹ (−2.33 pm/V, with its kinetic energy 63% on S, 21% on Cu and 11% on Sn), 331 cm⁻¹ (+0.83 pm/V, with 82% on S and 17% on Sn) and 462 cm⁻¹ (+0.70 pm/V, with 88% on Be and 12% on S).", "The electrons' refractive index n at low frequency is 2.998 for light polarised across c and 2.967 along it. A field E changes the refractive index n by −n³rE/2.", "The product n³r reaches 19.5 pm/V, for about the same light and field as r.", "The ratio of n³r to the clamped permittivity along the field reaches 1.70 pm/V, for light polarised at θ = 53° from z and φ = 45° from x, and a field at θ = 54° from z and φ = 45° from x. There n is 2.987, the clamped permittivity is 11.4, and r is 0.72 pm/V, of which the electrons give +1.53 pm/V and the ions −0.81. The ions' largest parts come from the vibrations at 219 cm⁻¹ (−2.03 pm/V, with its kinetic energy 63% on S, 21% on Cu and 11% on Sn) and 331 cm⁻¹ (+0.73 pm/V, with 82% on S and 17% on Sn)."]}, "run_times": {"this_property": ["r²SCAN DFPT Raman tensors and χ⁽²⁾ with their ground state (8 atoms, 5×5×5 k-mesh, 8×8×8 k-mesh for the density and further k-points of its own for the field's response): 6.0 min on 16 vCPUs (AMD EPYC).", "r²SCAN DFPT Γ-point phonons, permittivity and Born charges with their ground state (8 atoms, 245 k-points, further k-points of its own for the field's response): 48 s on 16 vCPUs (AMD EPYC).", "Together these used 1.8 vCPU-hours."]}}